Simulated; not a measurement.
{"formula": "LaTa2Fe9", "space_group": "R-3m", "property": "magnetic ground state among collinear orders", "method": {"name": "r²SCAN", "program": "dft", "known_error": "On metals of V to Ni other than oxides and halides in our tests, it told rightly whether a magnet has a net moment or is an antiferromagnet in 82 of 96, made strong magnets' net moments 14% too large on average, and gave moments to 13 of 22 that have no magnetic order. Its competing phases and elements may have used any of our builds. Put on one zero, their energies agreed within 0.13 meV per atom in nine of ten, but about one magnetic run in fifty ended in another state."}, "notes": ["The moments are spins alone, and a site's is that within a sphere whose radius is about 0.4 of its atom's shortest bond.", "A label such as Fe1 counts that element's sites, in the structure's order.", "The values with spin–orbit coupling rest on a further run, with no atom moved and the spins started along c. All the others leave it out.", "Moments that are too large can reverse the polarisation's sign, as they do in iron.", "r²SCAN puts the magnetic metals Cr, Fe and Co too low in energy beside many of their compounds, so one that has been made can seem unstable, most of all where that element is among its competing phases.", "In our tests r²SCAN made most magnetic metals' net moments too large, a few by over half. A weak moment can be several times too large, and even a large one may not be real.", "The magnetic orders were compared without spin–orbit coupling, which is strong on Ta, and can change which is lowest."], "caution": "Some of these results are doubtful; see the notes after them.", "structure": {"cell": {"a": 4.976, "c": 23.97}, "sites": [["La", "3a", 0, 0, 0], ["Ta", "6c", 0, 0, 0.1452], ["Fe", "3b", 0, 0, 0.5], ["Fe", "6c", 0, 0, 0.3331], ["Fe", "18h", 0.1652, 0.8348, 0.2459]], "relaxed_in": "r²SCAN", "starting_structure": "a guess, made by putting other elements into a known structure and scaling its cell"}, "values": {"magnetic_order": "ferrimagnetic", "kind_of_order_is_decided_in_this_method": true, "net_moment_μB_per_formula_unit": 18.66, "magnetisation_T": 1.27, "site_moments_μB": {"La": -0.27, "Ta": -0.71, "Fe1": 2.29, "Fe2": 2.73, "Fe3": 2.49}, "spin_polarisation_at_fermi_level_percent": -9, "with_spin_orbit": {"sizes_of_spin_moments_μB": {"La": 0.26, "Ta": 0.68, "Fe": {"from": 2.29, "to": 2.73}}, "net_spin_moment_μB_per_formula_unit": 18.76}, "without_it_on_the_same_k_points": {"sizes_of_spin_moments_μB": {"La": 0.27, "Ta": 0.7, "Fe": {"from": 2.3, "to": 2.73}}, "net_spin_moment_μB_per_formula_unit": 18.73}, "list_of_orders": [{"order": "parallel spins on Fe1, Fe2 and Fe3 with Ta opposed", "energy_meV_per_magnetic_atom": 0}, {"order": "spins opposed in half of the Fe1–Fe3 pairs at 2.39 Å, none of the Fe2–Fe3 pairs at 2.53 Å and none at 2.55 Å", "energy_meV_per_magnetic_atom": 35}, {"order": "spins opposed in none of the Fe1–Fe3 pairs at 2.39 Å, all of the Fe2–Fe3 pairs at 2.53 Å and none at 2.55 Å", "energy_meV_per_magnetic_atom": 108}, {"order": "spins opposed in all of the Fe1–Fe3 pairs at 2.39 Å, all of the Fe2–Fe3 pairs at 2.53 Å and none at 2.55 Å", "energy_meV_per_magnetic_atom": 251}]}, "ground_state": {"method": "r²SCAN", "program": "dft", "energy_above_hull_meV_per_atom": 84}, "notes_on_the_results": {"notes": ["By their coarse meshes of k-points, the list's energies can be several meV off.", "The polarisation is averaged over about 0.1 eV, and is negative since it favours the minority spin.", "This is the lowest state found from 22 collinear starts. The list's distances and energies, per Fe, are from rougher runs with fewer k-points, on the structure relaxed from parallel spins. With the two compared states relaxed and with the full k-points, the best other state whose large spins aren't parallel lies 31 meV per Fe higher. The list leaves out further states, from +114 up."]}}